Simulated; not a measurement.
{"formula": "BaAsO3", "space_group": "P1", "property": "electronic permittivity and Born charges", "method": {"name": "HSE06 perturbation theory, with the ions held, on the structure from r²SCAN", "program": "dft", "known_error": "In our tests of HSE06 on 19 crystals without moments, the electronic permittivity was typically 2% from the measured one, and at worst 35% too low."}, "notes": ["The indices and the reflectance, at normal incidence, hold well below the gap and above the vibrations, and the polarisability is by Clausius and Mossotti's relation. A single permittivity is a mean over directions, and the single index and the reflectance follow from the mean electronic permittivity. The principal indices are listed lowest first, and the birefringence is their spread.", "Tensors have x along a and y in the plane of a and b, and a Born tensor is that of the atom at its site's listed position, with a row for each direction of the field. An element's sites are numbered in the structure's order.", "The structure's stability wasn't tested in HSE06.", "The remaining notes are on the crystal's structure and ground state.", "The gap in r²SCAN is typically 20 to 30% too narrow, by our tests."], "caution": "The crystal's structure or ground state is in some doubt; see the notes after the results.", "values": {"electronic_permittivity": 2.97, "refractive_index": 1.72, "principal_refractive_indices": [1.69, 1.727, 1.751], "birefringence": 0.06, "reflectance_below_the_gap": 0.07, "electronic_polarisability_Å3_per_formula_unit": 8.74, "electronic_permittivity_tensor": [[2.91, -0.08, 0.02], [-0.08, 2.97, -0.04], [0.02, -0.04, 3.02]], "born_charges_e": [{"site": "Ba1", "mean": 2.73, "tensor": [[2.58, 0.08, 0.38], [-0.05, 2.92, -0.14], [0.21, -0.19, 2.71]]}, {"site": "Ba2", "mean": 2.73, "tensor": [[2.65, -0.1, -0.06], [-0.09, 2.65, -0.09], [-0.06, 0.03, 2.89]]}, {"site": "As1", "mean": 3.4, "tensor": [[3.42, -0.23, -0.22], [0.06, 3.32, 0.04], [-0.01, 0.39, 3.47]]}, {"site": "As2", "mean": 2.13, "tensor": [[2.03, -0.43, 0.12], [-0.46, 1.81, -0.03], [0.13, -0.27, 2.54]]}, {"site": "O1", "mean": -1.88, "tensor": [[-1.75, -0.27, -0.74], [0.06, -1.59, 0.22], [-1.09, -0.06, -2.29]]}, {"site": "O2", "mean": -1.81, "tensor": [[-1.71, 0.57, -0.11], [0.5, -2.08, 0.43], [-0.02, 0.29, -1.65]]}, {"site": "O3", "mean": -1.76, "tensor": [[-1.88, -0.43, 0.55], [-0.43, -1.59, 0.07], [0.47, 0.16, -1.82]]}, {"site": "O4", "mean": -1.92, "tensor": [[-1.58, 0.18, 0.68], [0.32, -1.47, -0.51], [0.94, -0.25, -2.71]]}, {"site": "O5", "mean": -1.82, "tensor": [[-1.81, 0.91, -0.11], [0.43, -2.34, 0.05], [-0.01, -0.02, -1.32]]}, {"site": "O6", "mean": -1.8, "tensor": [[-1.94, -0.27, -0.48], [-0.34, -1.63, -0.03], [-0.57, -0.08, -1.83]]}]}, "structure": {"cell": {"a": 5, "b": 5.598, "c": 7.344, "alpha": 107.99, "beta": 108.16, "gamma": 89.46}, "sites": [["Ba", "1a", 0, 0, 0], ["Ba", "1a", 0.2046, 0.6677, 0.465], ["As", "1a", 0.5173, 0.4903, -0.0176], ["As", "1a", 0.6367, 0.1814, 0.5643], ["O", "1a", 0.2998, 0.0994, 0.3915], ["O", "1a", 0.3439, 0.6889, 0.8653], ["O", "1a", 0.3907, 0.4021, 0.1387], ["O", "1a", 0.5147, 0.2047, 0.7962], ["O", "1a", 0.7669, 0.8968, 0.5734], ["O", "1a", 0.8583, 0.6039, 0.0954]], "relaxed_in": "r²SCAN", "starting_structure": "a calculated one from the Open Quantum Materials Database"}, "ground_state": {"method": "r²SCAN", "program": "dft", "energy_above_hull_meV_per_atom": 81, "magnetic_order": "none"}, "notes_on_the_results": {"notes": ["The remaining notes are on the crystal's structure and ground state.", "The crystal's relaxation moved far from the starting structure."]}, "run_times": {"this_property": ["HSE06 single point (10 atoms, 18 k-points): 6 s on 16 vCPUs (AMD EPYC).", "HSE06 DFPT permittivity and Born charges with their ground state (10 atoms, 18 k-points, further k-points of its own for the field's response): 50 s on 16 vCPUs (Intel Xeon).", "Together these used 15 vCPU-minutes."]}}